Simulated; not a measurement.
{"formula": "Mn3Co4Sb", "space_group": "I4/mmm", "property": "optical response and colour of a metal", "method": {"name": "r²SCAN", "program": "dft", "known_error": "In our tests on 21 metals, its reflectance near 633 nm missed the measured one by 4 percentage points in the median, but by 19 to 28 in copper, TiN and AuAl₂, and in an earlier test by 38 in VN."}, "notes": ["The spectrum is that of independent particles, without local fields or spin–orbit coupling. The free electrons' damping isn't calculated, but taken as 0.1 eV. The transitions between bands are smeared by 0.1 eV, and their lifetimes, which would smooth peaks and dips, are left out.", "A reflectance is a flat surface's at normal incidence, and the colour is that of its mirror reflection in daylight. They and ε are means over polarisations. The film is free-standing and has that mean ε, and the sunlight is AM1.5G. The sphere is far smaller than the wavelength, and a value for a range is a mean over photon energy. The dip is the lowest clear local minimum from 390 to 750 nm, and its place is only rough.", "These are the figures of the magnetic order that is given, and can change much with that order. The plasma energy and colour can be far off if the moments are false.", "The lowest plasmon is taken as the first energy at which ε₁ rises through zero with an ε₂ under 2, or under 5 if that zero is sharp. The strongest peak of energy loss can lie far higher. Over 8 eV ε₁ often grazes zero, so the plasmon can be many eV wide, and another zero could have counted. Its energy hasn't been tested against measurement.", "The remaining notes are on the crystal's structure and ground state.", "r²SCAN puts the magnetic metals Cr, Fe and Co too low in energy beside many of their compounds, so one that has been made can seem unstable, most of all where that element is among its competing phases.", "r²SCAN can give a metal moments that are too large, or that the real one lacks, and can choose the wrong order.", "r²SCAN's large moments on Mn made several metals' volumes over 5% too large in our tests."], "structure": {"cell": {"a": 4.117, "c": 11.693}, "sites": [["Mn", "2a", 0, 0, 0], ["Mn", "4e", 0, 0, 0.2494], ["Co", "8g", 0, 0.5, 0.1297], ["Sb", "2b", 0, 0, 0.5]], "relaxed_in": "r²SCAN", "starting_structure": "a guess, made by putting other elements into another crystal's structure, and relaxing or resizing it with learned potentials"}, "values": {"unscreened_plasma_energy_of_free_electrons_eV": 3.06, "least_unscreened_plasma_energy_over_polarisations_eV": 2.91, "polarisation_of_plasmon_and_onset": "along c", "lowest_plasmon_eV": 16.15, "interband_onset_eV": null, "reflectance_percent": {"450 nm": 55, "550 nm": 51, "633 nm": 41, "650 nm": 40}, "permittivity_at_633_nm": {"ε1": 16, "ε2": 10}, "dip_in_reflectance": {"wavelength_nm": 720, "reflectance_percent": 37}, "interband_ε2": {"0.5 eV": 54, "0.75 eV": 27, "1 eV": 18, "1.25 eV": 15, "1.5 eV": 12, "2 eV": 11, "3 eV": 24, "5 eV": 7.3}, "colour_CIELAB": {"L*": 76, "a*": -5, "b*": -5, "C*": 8}, "sunlight_absorbed_by_an_opaque_piece_percent": 49, "daylight_through_a_10_nm_film_percent": 20, "width_of_hyperbolic_range_eV": 0.0, "absorption_of_a_small_sphere_in_water_um2_per_um3": {"400 to 700 nm": 7.8, "700 to 1350 nm": 7.4}, "mean_interband_ε2_from_800_to_2500_nm": 22}, "ground_state": {"method": "r²SCAN", "program": "dft", "energy_above_hull_meV_per_atom": 18, "magnetic_order": "ferromagnetic"}, "notes_on_the_results": {"notes": ["The free electrons' plasma energy is 3.06 eV (2.9 across c and 3.3 along c). The plasmon is given for light polarised along c, where the crystal conducts best. That polarisation's ε₁ first rises through zero at 1.16 eV, but with an ε₂ of 14 that is too damped to count as a plasmon. The lowest zero that is sharp, or has little loss, is the plasmon at 16.15 eV.", "Up to 8 eV, the mean ε₂ of the transitions between bands has a local peak of 27 at 2.6 eV. For light polarised along c, the ε₂ of the transitions between bands is already over 1 at 0.3 eV, the lowest energy that is looked at, so no onset is given. A clear window, in which it stays under 1 just above the plasmon, is looked for only where the plasmon lies under 5 eV.", "Between 0.5 and 5 eV, a small sphere of it in water absorbs with its most prominent peak at 1.45 eV, where its cross-section for each volume is 8.5 μm² per μm³ and ε is 4.4 + 13i for the polarisation that absorbs most. By 5 eV that cross-section has risen further, to 71. The sphere's plasmon needs ε₁ near −3.5 and a small ε₂.", "From 6.81 eV to 7.26 eV, ε₁ is negative for one polarisation and positive for another, and that is the widest of several such stretches. But to count as hyperbolic it has to be larger in size than ε₂ in both, and no such range is 0.05 eV wide. Within that stretch it comes nearest at 7.12 eV, where ε is −0.79 + 6.0i across c and 0.83 + 6.3i along c."]}, "run_times": {"this_property": ["r²SCAN single point with independent-particle optics (8 atoms, 864 k-points, 141 bands, k·p interpolation between the k-points, spin-polarised): 3.6 min on 4 vCPUs (AMD EPYC)."]}}